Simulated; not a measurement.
{"formula": "KBaBiO4", "space_group": "I4mm", "property": "band gap", "method": {"name": "HSE06, without phonons or spin–orbit coupling, but for the values that name the coupling", "program": "dft", "known_error": "In our tests on 150 semiconductors to which it gave 1 to 4 eV, HSE06 missed the measured gap by 0.3 eV on average, and was up to about 1 eV too narrow in ionic ones."}, "notes": ["The change that spin–orbit coupling makes to the gap is from HSE06 made self-consistent with it.", "Coordinates of k are in the reciprocal axes of the conventional cell."], "structure": {"cell": {"a": 4.254, "c": 13.274}, "sites": [["K", "2a", 0, 0, 0], ["Ba", "2a", 0, 0, 0.2975], ["Bi", "2a", 0, 0, 0.643], ["O", "2a", 0, 0, 0.4907], ["O", "2a", 0, 0, 0.7991], ["O", "4b", 0, 0.5, 0.1553]], "relaxed_in": "r²SCAN", "starting_structure": "a calculated one from the Alexandria database"}, "values": {"band_gap_eV": 2.43, "gap_type": "indirect", "valence_top_at": "zone-boundary point k = (0.5, 0.5, 0)", "conduction_bottom_at": "Γ", "least_direct_gap_eV": 2.86, "least_direct_gap_at": "Γ", "band_gap_with_spin_orbit_eV": 2.47, "least_direct_gap_with_spin_orbit_eV": 2.85}, "ground_state": {"method": "r²SCAN", "program": "dft", "energy_above_hull_meV_per_atom": 0, "band_gap_eV": 1.47, "band_gap_with_spin_orbit_eV": 1.51, "magnetic_order": "none"}, "run_times": {"this_property": ["HSE06 single point with band energies (7 atoms, 147 k-points, bands at 5 k-points): 25 s on 16 vCPUs (Intel Xeon).", "HSE06 single point (7 atoms, 32 k-points): 7 s on 16 vCPUs (Intel Xeon).", "HSE06+SOC single point (7 atoms, 32 k-points): 19 s on 16 vCPUs (AMD EPYC).", "Together these used 14 vCPU-minutes."]}}